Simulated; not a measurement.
{"fragment": "Ta((CH3)3CN)(N(CH3)2)", "formula": "TaC6H15N2", "face": "TaSi₂(10-12)", "about": "Part of a network of reactions for the thermal atomic layer deposition of TaSi2 on itself. The slab was cut from the crystal at rev-vdW-DF2's lattice (a = 4.800, c = 6.586 Å), and is 7.6 Å thick, with its lowest 52% of atoms held and Si outermost. In rev-vdW-DF2 it had the lowest surface energy of 24 endings of 6 low-index faces that aren't polar, each in its smallest cell, at chemical potentials midway between those of the film's equilibria with its two neighbouring solids. In rev-vdW-DF2's tests of this slab with Cl, CO and an adatom, a finer k-mesh than the energies' moved an energy of adsorption by up to 0.009 eV (0.6%), a wider cell (where the site was the same) by 0.01 eV (0.7%), and more held layers by 0.06 eV (3.8%), where the percentages are of those energies' mean size.", "method": "Plane-wave PAW DFT. rev-vdW-DF2 made the structures and vibrations, from starts that learned potentials proposed, and r²SCAN+rVV10, optB88-vdW and RPBE are single points on those structures. optB88-vdW is close kin to rev-vdW-DF2, so their agreement shows little, and RPBE has no dispersion, so it binds large fragments too weakly. A star marks what is adsorbed. Each fragment is alone in its cell on a clean face, where a film that grows is crowded and rough. Energies are electronic, with no zero-point energy unless they say so. The slab is Ta27Si60, with its lowest 45 atoms held, in a cell of 1.53 nm² by 25 Å, with a dipole correction. Its k-mesh is 2×2 shifted for structures and 3×3 shifted for energies, which are extrapolated from a Gaussian smearing of 0.2 eV. Each energy had a search for lower electronic states. rev-vdW-DF2's also tested for a magnet, and the other methods have spin only where it found one. Free molecules and solids were relaxed in rev-vdW-DF2 too, in cells and meshes of their own, and each method has one cutoff for them and the slab. Atoms count as bonded within 1.22 times the sum of their covalent radii plus 0.1 Å, and hollows of different stacking aren't told apart. Wavenumbers are with the slab held still, so by the reduced mass the stretch of a bond to one of its atoms is too low, by up to about half where that atom is much the lighter.", "search": "The learned potential PET-MAD relaxed 112 starts, which were made by docking it at random sites. It then tried 96 changes to the lowest. Another learned potential relaxed 144 more starts. DFT relaxed 3 of the proposed structures.", "known_errors": ["Against 9 binding energies of H, O and small molecules on Ru, Rh and Ir, derived from measurements, the mean absolute error was 0.33 eV (29% of the mean size) in rev-vdW-DF2, 0.49 (43%) in r²SCAN+rVV10, 0.33 (29%) in optB88-vdW and 0.29 (25%) in RPBE. In rev-vdW-DF2, all of them were too strong. RPBE's error is mostly that of NH₃ and two alkanes, which it binds too weakly or not at all. In rev-vdW-DF2, 7 differences between them of over 0.2 eV (0.61 on average) were 25% off, and 100% had the right sign. So rev-vdW-DF2 missed our pass mark (0.2 eV and 25%, with differences under 50% off and 85% right in sign). Trends between faces are barely tested. No measured case had a halogen, a precursor or a large ligand, or was on Mo or a compound.", "In all 26 whole reactions that were checked against tabulated enthalpies (of metal halides, carbonyls and RuO₄), all four methods put the way from the gaseous precursor to the film too far uphill, by a mean 1.6 to 1.9 eV a molecule (47% to 57% of the mean size). Their spread doesn't show this error, and how it's shared among the steps is unknown.", "A random 75 early fragments were searched again, about three times as hard and from another seed. In rev-vdW-DF2 that found a state over 0.1 eV lower (3% of a mean formation energy) in 6 of them, by at most 0.8 eV. The larger ones among them had had about 50 to 65 starts on PET-MAD, where later ones have 112."], "first_starts_that_became_something_else_on_PET-MAD": {"Ta((CH3)3CN)* + N(CH3)2*": 1}, "formation_energy_eV": {"reaction": "Ta(solid) + 6 CH4(g) + 2 NH3(g) → Ta((CH3)3CN)(N(CH3)2)* + 7.5 H2(g)", "rev-vdW-DF2": 1.99, "r²SCAN+rVV10": 2.37, "optB88-vdW": 1.82, "RPBE": 4.64, "range": "2.82 eV, 104% of their mean size (0.55 eV without RPBE)", "signs": "agree"}, "in_rev-vdW-DF2": {"bonded": "Ta to 5 Si and 2 Ta; N to 1 Si and 1 Ta", "bonds_to_the_slab_Å": {"Ta1–Si(s)": [2.57, 2.67, 2.69, 2.7, 2.91], "Ta1–Ta(s)": [3.13, 3.18], "N15–Si(s)": [1.78], "N15–Ta(s)": [2.24]}, "own_bonds_Å": {"C2–C6": 1.53, "C6–C7": 1.53, "C6–C11": 1.53, "Ta1–N15": 2.2, "C6–N15": 1.52, "Ta1–N20": 2.0, "C16–N20": 1.46, "N20–C21": 1.46}, "bader_charge_e": -0.36, "bader_charges_e": {"Ta1": 1.38, "C2": 0.01, "C6": 0.32, "C7": 0.01, "C11": 0.01, "N15": -1.62, "C16": 0.34, "N20": -1.13, "C21": 0.31}, "work_function_eV": {"clean": 4.94, "with_it": 3.94}, "d_band_centre_of_the_bonded_atoms_when_clean_eV": 0.62, "largest_move_of_a_slab_atom_Å": 0.36, "wavenumbers_cm-1": "54 59 75 81 94 109 119 127 145 186 187 208 229 238 254 268 291 297 302 348 368 390 489 519 529 586 770 878 899 904 926 928 1006 1011 1028 1053 1108 1119 1147 1206 1212 1228 1339 1342 1370 1383 1407 1414 1415 1419 1420 1428 1432 1438 1446 1448 1454 2873 2877 2918 2922 2923 2928 2932 2984 2992 2995 2998 3001 3008 3011 3018", "poses_and_their_eV_above_it_on_the_structures_mesh": [["Ta to 5 Si and 2 Ta; N to 1 Si and 1 Ta", 0.0], ["Ta to 5 Si and 2 Ta; N to 1 Si and 1 Ta", 0.19], ["Ta to 3 Si and 3 Ta; N to 1 Si and 1 Ta", 0.51]], "structure_Å": "Ta1 0.00 0.00 0.90; C2 -1.58 1.83 3.39; H3 -2.59 1.77 2.96; H4 -1.18 0.81 3.49; H5 -1.67 2.26 4.40; C6 -0.67 2.70 2.52; C7 0.75 2.74 3.11; H8 1.18 1.72 3.18; H9 1.42 3.35 2.49; H10 0.72 3.17 4.12; C11 -1.24 4.12 2.48; H12 -1.25 4.54 3.50; H13 -0.64 4.78 1.84; H14 -2.28 4.11 2.11; N15 -0.60 2.10 1.13; C16 1.99 -1.26 2.98; H17 2.11 -0.98 4.05; H18 2.72 -0.70 2.39; H19 2.21 -2.34 2.89; N20 0.63 -0.97 2.53; C21 -0.35 -1.68 3.35; H22 -0.17 -2.77 3.32; H23 -1.38 -1.50 2.99; H24 -0.29 -1.35 4.41; Si(s) -0.19 0.19 -1.66; Ta(s) 0.58 2.70 -0.67; Ta(s) -2.56 -0.78 -0.73; Si(s) 1.67 -1.40 -0.69; Si(s) 2.36 0.93 -0.02; Si(s) -0.89 -2.59 -0.07; Si(s) -1.99 1.61 0.14"}, "run_times": ["a search for a fragment's poses with the learned potential PET-MAD (111 atoms): 1,421 s on 16 vCPUs (Intel Xeon).", "relaxations with a learned potential, and not DFT (111 atoms): 33 s on one shared H100.", "rev-vdW-DF2 relaxation of a slab, 4 runs (87 to 111 atoms): 36 to 620 s each on 16 vCPUs (AMD EPYC, Intel Xeon).", "rev-vdW-DF2 single point on a slab, with a search for lower electronic states, 3 runs (87 to 111 atoms): 24 to 520 s each on 16 vCPUs (AMD EPYC, Intel Xeon).", "r²SCAN+rVV10 single point on a slab, with a search for lower electronic states, 2 runs (87 to 111 atoms): 135 to 256 s each on 16 vCPUs (AMD EPYC).", "optB88-vdW single point on a slab, with a search for lower electronic states, 2 runs (87 to 111 atoms): 43 to 132 s each on 16 vCPUs (AMD EPYC, Intel Xeon).", "RPBE single point on a slab, with a search for lower electronic states, 2 runs (87 to 111 atoms): 48 to 81 s each on 16 vCPUs (AMD EPYC).", "rev-vdW-DF2 force constants of an adsorbate by finite differences in the DFT code, 4 runs (111 atoms): 777 to 2,577 s each on 16 vCPUs (AMD EPYC, Intel Xeon)."]}